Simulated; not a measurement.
{"property": "core-level binding energies and their shifts (XPS)", "surface": "bare RuAl(110)", "species": "HfCl4 (hafnium tetrachloride), adsorbed whole. Its Hf is bonded to 1 Al of the surface; 4 of its Cl are each bonded to 1 Ru of the surface.", "structure_from": "r²SCAN+rVV10 in our DFT code relaxed it, after a search with a learned potential. It's the lowest structure found in which the adsorbate stays whole, but the search also met a lower product of a reaction. In that functional it lies at -2.58 eV from the clean slab and the free adsorbate.", "series": ["Core levels after adsorption of compounds of Hf on bare RuAl(110), changing the ligands", "Core levels after adsorption of the compounds MCl4 on bare RuAl(110), changing the central atom M", "Core levels after adsorption of HfCl4 on bare silicides and aluminides, changing the compound"], "slab": "The slab was cut from the bulk crystal, with 4 atomic layers. The lowest 2 are held at the bulk's places. Here its cell has 32 Ru, 32 Al, Hf and 4 Cl in all, on 1.00 nm², which makes 1.00 of the added species per nm².", "definition": "A binding energy is the energy that takes one electron out of that atom's core shell, with the other electrons relaxed and the nuclei held, as in the main line of an X-ray photoelectron spectrum (XPS). It counts from the Fermi level. For a shift from a gas, the clean face's work function is added. A shift is this line less the other, so that a positive one is a higher binding energy. Its initial-state part is the change in the depth of the shell's Kohn–Sham level without a hole, and its final-state part is the rest, which is negative where the hole is better screened. Satellites, multiplets and vibrations are left out.", "method": "Plane-wave PAW DFT in VASP 6.6.1, in r²SCAN, RPBE and PBEsol, all on that one structure, with a cutoff of 450 eV, real-space projectors, Gaussian smearing of 0.15 eV, a Γ-centred 3×3 mesh, and the Coulomb kernel cut off across the vacuum. The PAW files are Ru, Al_GW, Hf_sv_GW and Cl_GW. Each energy is the difference of two self-consistent total energies, with and without the hole (ΔSCF). The hole is spherical and has no spin, and the rest of the core is frozen. The runs have no spin. The electron goes to the Fermi level. Our own classical correction, for a charge and its mirror image with the calculated dipole, takes out the repulsion of the hole's periodic images. Charges are Bader's, from critic2, and count the hole's own. They're only a rough guide to a shift, since a hole makes its atom's basin swell, and the border between two atoms of one element moves easily. So a species' gain of Bader electrons overstates what the hole draws from the slab, most of all where its atom is bonded to the surface. A bond here is a distance within about 0.4 Å of the sum of two covalent radii.", "scale": "The calculation gives only differences, so each functional is made to match one measured line of each element, which no shift depends on: Hf 4f7/2 at 14.2 eV from the Fermi level in hafnium (as given by the X-Ray Data Booklet); Cl 2p3/2 at 207.39 eV in HCl gas (as given by Beach, 1985); Ru 3d5/2 at 280 eV from the Fermi level in ruthenium (as given by the X-Ray Data Booklet); Al 2p3/2 at 72.7 eV from the Fermi level in aluminium (as given by Preobrajenski et al., 2021).", "known_errors": "Our lab check was on faces of metals, clean and with atoms or small molecules. r²SCAN missed 19 measured shifts of the substrate's own top atoms by 0.07 eV on average, or 20% of their mean size (RPBE by 0.06 eV and PBEsol by 0.06 eV), and by 0.1 at most, and had the right sign in 15 of the 15 of 0.2 eV or more. It missed 34 binding energies by 0.20 eV on average, or 0.05% (RPBE by 0.26 eV and PBEsol by 0.27 eV), and by 0.7 at most. In a change of those from one species or surface to another it missed by 0.29 eV, or 23% of the changes' mean size. That met our own marks. It had no case like this one, with such a species on this sort of substrate, so these values' errors may be larger. A transition metal's own line in a compound is less sure: r²SCAN missed 6 measured shifts of Ti, Cr, Fe and Co between gases by 0.45 eV on average, or 18% (HSE06 by 0.30 eV). The scale of Hf, Ru and Al is set in a metallic crystal, and carries over to other materials less well. On such scales r²SCAN's binding energies of gases were off from measurements by -0.1 to +0.1 eV for Sn, -1.2 to -0.3 eV for Ti, -1.1 to -0.3 eV for Cr, +0.3 to +0.4 eV for Fe and +0.2 to +0.9 eV for Co (at most 0.3%), and no other element was tested. A distance between such a line and another element's has that error too, and shifts between like compounds should be surer. On the molecules by which we chose the PAW files, r²SCAN's shifts differed on average from those of all-electron PySCF, whose whole core relaxes, by 0.04 eV for Hf (2%; 3 molecules; 0.25 eV in the final-state part alone), 0.09 eV for Cl (3%; 7 molecules; 0.03 eV in the final-state part alone), 0.34 eV for Ru (5%; 3 molecules; 0.07 eV in the final-state part alone) and 0.15 eV for Al (6%; 6 molecules; 0.09 eV in the final-state part alone). In tests on Al, Cu or Ru, a line moved by 0.02 eV on average and 0.07 at most with the holes twice as far apart, at the same coverage (6 holes, in PBEsol); by 0.01 eV on average and 0.02 at most with a finer k-mesh (6 holes, in PBEsol); by 0.04 eV on average and 0.14 at most with a cutoff of 600 eV and exact projectors (6 holes, in r²SCAN). At the top of a tall species the holes' distance moved one by 0.11 eV. No thicker slab of a metal was tested. No shift of a surface species from a free molecule was checked against measurements, and such a one also has the error of the face's vacuum level. The lines are for this coverage, and include the field of the species in the other cells. In three PBEsol tests outside metals, a quarter of the coverage moved a line by 0.14 to 0.37 eV, or 14 to 27% of the species' change to the vacuum level. A line also depends on its structure: bonds 0.02 Å shorter moved one molecule's Hf 4f by 0.22 eV.", "substrate": {"about": "Its own lines are of a hole in a supercell of 128 atoms of the bulk crystal, at the slab's calculated lattice. The scales' crystals have lattices of their own, so even a pure metal's line can differ a little from the one that sets its scale.", "binding_energy_eV": {"Ru 3d5/2": {"r²SCAN": 278.67, "RPBE": 278.71, "PBEsol": 278.68}, "Al 2p3/2": {"r²SCAN": 71.62, "RPBE": 71.71, "PBEsol": 71.67}}, "clean_face's_work_function_eV": {"r²SCAN": 4.75, "RPBE": 4.58, "PBEsol": 4.8}, "work_function_with_the_species_in_r²SCAN_eV": 4.79}, "lines": [{"line": "Hf 4f7/2", "atom": "Hf1", "which_is": "Hf in HfCl4, bonded to 4 Cl, and to Al of the surface", "atoms_like_it_with_itself": 1, "bond_lengths_ang": {"Cl": [2.46, 2.46, 2.46, 2.46], "surface Al": [2.57]}, "height_over_the_clean_face's_outermost_heavy_atom_ang": 2.2, "binding_energy_eV": {"r²SCAN": 15.6, "RPBE": 15.47, "PBEsol": 15.4}, "shifts": [{"from": "free HfCl4's Hf bonded to 4 Cl", "eV": {"r²SCAN": -3.92, "RPBE": -3.86, "PBEsol": -3.69}, "initial-state_part_in_r²SCAN_eV": -0.74, "final-state_part_in_r²SCAN_eV": -3.18}], "in_r²SCAN": {"bader_charge_without_and_with_the_hole_e": [1.76, 1.24], "species'_gain_of_bader_electrons_with_the_hole": 1.33, "correction_for_the_hole's_images_already_included_eV": 0.0}}, {"line": "Cl 2p3/2", "atom": "Cl2", "which_is": "Cl in HfCl4, bonded to Hf, and to Ru of the surface", "atoms_like_it_with_itself": 4, "bond_lengths_ang": {"Hf": [2.46], "surface Ru": [2.5]}, "height_over_the_clean_face's_outermost_heavy_atom_ang": 2.6, "binding_energy_eV": {"r²SCAN": 198.7, "RPBE": 198.74, "PBEsol": 198.78}, "shifts": [{"from": "free HfCl4's Cl bonded to Hf", "eV": {"r²SCAN": -2.68, "RPBE": -2.7, "PBEsol": -2.56}, "initial-state_part_in_r²SCAN_eV": -0.15, "final-state_part_in_r²SCAN_eV": -2.53}], "in_r²SCAN": {"bader_charge_without_and_with_the_hole_e": [-0.61, -0.04], "species'_gain_of_bader_electrons_with_the_hole": 0.71, "correction_for_the_hole's_images_already_included_eV": -0.02}}, {"line": "Ru 3d5/2", "atom": "Ru3", "which_is": "surface Ru bonded to 6 Al and 4 Ru, and to Cl of the species", "atoms_like_it_with_itself": 4, "bond_lengths_ang": {"Al": [2.54, 2.59, 2.59, 2.62, 2.65, 2.69], "Ru": [2.99, 3.06, 3.07, 3.11], "species Cl": [2.5]}, "height_over_the_clean_face's_outermost_heavy_atom_ang": 0.2, "binding_energy_eV": {"r²SCAN": 278.86, "RPBE": 278.88, "PBEsol": 278.88}, "shifts": [{"from": "the substrate's own line", "eV": {"r²SCAN": 0.2, "RPBE": 0.18, "PBEsol": 0.19}, "initial-state_part_in_r²SCAN_eV": 0.32, "final-state_part_in_r²SCAN_eV": -0.12}], "in_r²SCAN": {"bader_charge_without_and_with_the_hole_e": [-1.49, -1.35], "correction_for_the_hole's_images_already_included_eV": 0.0}}, {"line": "Al 2p3/2", "atom": "Al4", "which_is": "surface Al bonded to 6 Ru and 2 Al, and to Hf of the species", "atoms_like_it_with_itself": 1, "bond_lengths_ang": {"Ru": [2.38, 2.38, 2.59, 2.59, 2.59, 2.59], "Al": [2.72, 2.72], "species Hf": [2.57]}, "height_over_the_clean_face's_outermost_heavy_atom_ang": -0.3, "binding_energy_eV": {"r²SCAN": 71.17, "RPBE": 71.28, "PBEsol": 71.26}, "shifts": [{"from": "the substrate's own line", "eV": {"r²SCAN": -0.44, "RPBE": -0.42, "PBEsol": -0.41}, "initial-state_part_in_r²SCAN_eV": -0.31, "final-state_part_in_r²SCAN_eV": -0.13}], "in_r²SCAN": {"bader_charge_without_and_with_the_hole_e": [1.62, 0.08], "correction_for_the_hole's_images_already_included_eV": 0.0}}], "agreement_of_the_functionals": {"shifts_whose_sign_they_agree_on": 4, "shifts_whose_sign_they_disagree_on": 0, "their_mean_span": "0.11 eV, or 6% of the shifts' mean size"}, "clean_face's_top_atoms'_binding_energies_in_r²SCAN_eV": ["Ru bonded to 6 Al and 4 Ru, 0.0 Å deep: 278.53", "Al bonded to 6 Ru and 4 Al, 0.0 Å deep: 71.71", "Al bonded to 8 Ru and 6 Al, 2.1 Å deep: 71.68", "Ru bonded to 8 Al and 6 Ru, 2.1 Å deep: 278.81"], "structure": {"about": "In Å, with z along the outward normal. The atoms with lines are numbered, and the rest of the species and the slab's nearest atoms follow.", "cell_ang": [[11.907, 0.0, 0.0], [-5.954, 8.42, 0.0], [0.0, 0.0, 19.0]], "atoms": ["Hf1 0.00 0.00 0.00", "Cl2 -1.69 1.75 0.39", "Ru3 1.53 -2.03 -2.08", "Al4 0.00 0.00 -2.57", "Cl -1.71 -1.73 0.39", "Cl 1.69 -1.75 0.39", "Cl 1.71 1.73 0.39", "Ru -1.53 0.00 -4.39", "Ru 1.53 0.00 -4.39", "Ru -1.53 -2.02 -2.08", "Ru -1.53 2.03 -2.08", "Ru 1.53 2.02 -2.08", "Al 3.05 -0.01 -2.31", "Al 0.00 -4.11 -2.24", "Al 2.98 -4.21 -2.24", "Al 2.98 -2.11 -4.31", "Al 0.00 -2.11 -4.29", "Al 0.00 2.11 -4.29", "Ru 4.52 -2.13 -2.25", "Al -3.05 0.01 -2.31", "Ru 1.49 -4.20 -4.32"]}, "run_times": ["the ground state of a slab in VASP, in PBEsol and then RPBE and then r²SCAN (69 atoms): 1,370 s on 16 vCPUs (AMD EPYC).", "a core hole of a slab in VASP, in PBEsol and then RPBE and then r²SCAN, 4 runs (69 atoms): 889 to 1,910 s each on 16 vCPUs (AMD EPYC, Intel Xeon)."]}